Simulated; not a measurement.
{"formula": "LiMgAlF6", "space_group": "P321", "property": "large polarons", "method": {"name": "r²SCAN, by Fröhlich's model and Feynman's solution of it, from the band masses, the Born charges and the vibrations at Γ", "program": "dft", "known_error": "In our tests on six simple semiconductors and halides, the electrons' coupling lay within 20% of the value that follows from measurements in five (listed by Devreese, arXiv:cond-mat/0004497) and was half of it in CuCl (whose measured phonon we took from memory), and holes, edges of d or f bands and compounds of Pb, Bi or Po weren't tested."}, "notes": ["Masses are in electron masses, at the polar phonons' energy from each band edge, and α is the Fröhlich coupling. The model leaves out short-range forces, which can trap a carrier whatever its α.", "Here k is in the reciprocal vectors of the cell that is given.", "The remaining notes are on the crystal's structure and ground state.", "The gap of a halide in r²SCAN is typically 25 to 35% too narrow, by our tests."], "structure": {"cell": {"a": 8.298, "c": 4.508}, "sites": [["Li", "3e", 0.298, 0, 0], ["Mg", "3f", 0.6404, 0, 0.5], ["Al", "1b", 0, 0, 0.5], ["Al", "2d", "1/3", "2/3", 0.0048], ["F", "6g", 0.0959, 0.8862, 0.2801], ["F", "6g", 0.1268, 0.5516, 0.2332], ["F", "6g", 0.2189, 0.7595, 0.7784]], "relaxed_in": "r²SCAN", "starting_structure": "a calculated one from the Materials Project"}, "values": {"electron_frohlich_coupling": 3.47, "electron_polaron_binding_meV": 269, "electron_polaron_mass_m_e": 1.3, "hole_frohlich_coupling": null, "hole_polaron_binding_meV": null, "hole_polaron_mass_m_e": null, "mean_longitudinal_polar_phonon_meV": 74}, "ground_state": {"method": "r²SCAN", "program": "dft", "energy_above_hull_meV_per_atom": 0, "magnetic_order": "none"}, "notes_on_the_results": {"notes": ["ε∞ is 1.97 and ε₀ is 5.64, and 1/ε∞ − 1/ε₀, as a mean over directions, is 0.332. The longitudinal polar modes that screen most lie between 50 and 90 meV.", "Electrons, at Γ: the conductivity mass is 0.58, and α uses ⟨√m⟩² = 0.58. Summed over the polar modes, α is 3.47, and with a mean phonon of 74 meV the length √(ħ/2mω) is 9.4 Å. The polaron is bound by 269 meV, and its mass is 1.3.", "Holes, at a point near k = (0.03, 0, 0.19): the conductivity mass is 30, and α uses ⟨√m⟩² = 21. Summed over the polar modes, α is 21.08, and with a mean phonon of 74 meV the length √(ħ/2mω) is 1.6 Å. The polaron is bound by 3690 meV, and its mass is 110000. The polaron's binding and mass are unsure, since so strongly coupled a carrier may well trap itself and hop, which a large polaron's model doesn't describe. The conductivity mass and the polaron's mass are unsure, since they depend on how the band is interpolated and averaged between the calculated directions. None of these numbers for the holes counts as a value, since in r²SCAN another valley, or a flat stretch of the band, lies within 0.05 eV of their edge, and the model leaves that out.", "Each band within 0.12 eV of an edge is calculated out to 0.4 Å⁻¹ from it, and interpolated smoothly between the calculated directions. The conductivity mass is from the carriers' mean squared speed in those bands, by Boltzmann's weights. Their kT is set to two fifths of the phonons' energy, so that a parabolic band's current would be carried at that energy.", "For the coupling and the range of masses, a band is taken as a parabola in each direction, which understates α and the polaron's mass where it flattens further out. Where it doesn't reach the phonons' energy, the parabola is fitted where it comes nearest to that, and is rough. In the coupling, a split-off band counts by its Boltzmann factor at 300 K, or is left out if it's over 0.04 eV away and flat in some direction. A polaron's mass is the conductivity mass times the factor that Feynman's whole solution gives for the ellipsoid that best fits its band."]}, "run_times": {"this_property": ["r²SCAN DFPT Γ-point phonons, permittivity and Born charges with their ground state (27 atoms, 36 k-points, further k-points of its own for the field's response): 61 s on 16 vCPUs (AMD EPYC).", "r²SCAN single point with band energies, 2 runs (27 atoms, 36 k-points): 10 s (bands at 56 k-points) and 29 s (bands at 197 k-points) on 16 vCPUs (AMD EPYC).", "r²SCAN single point with band energies (27 atoms, 36 k-points, bands at 1 k-point): 12 s on 4 vCPUs (AMD EPYC).", "Together these used 27 vCPU-minutes."]}}